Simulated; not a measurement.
{"property": "capture of carriers at a defect's level", "host": "4H-SiC", "formula": "SiC", "space_group": "P6_3mc", "defect": "Be on a site of Si next to Sc on a site of Si", "symbol": "Be_Si–Sc_Si", "level": "(0/-1)", "lies_on": "the quasi-cubic site of Si and the quasi-cubic site of Si", "series": ["Capture at the levels of Be_Si–Sc_Si in 4H-SiC", "Capture at the (0/-1) level of Be_Si in 4H-SiC, alone and with a neighbouring defect", "Capture at the (0/-1) level of Sc_Si in 4H-SiC, alone and with a neighbouring defect"], "method": "Every value is calculated by DFT, and not measured, in our plane-wave PAW DFT code. Each is under its method's name: the screened hybrid HSE06; DD-r²SCAN, which is r²SCAN with a share of 1/ε∞ = 0.151 of unscreened exact exchange; the middle-range hybrid HISS; or plain r²SCAN, whose gap is too narrow. The cell has 160 sites, on r²SCAN's lattice, with a shifted 2×2×2 k-mesh and smooth cutoffs centred on 390 eV (HSE06, DD-r²SCAN, HISS and r²SCAN). Each charge's start came from a search of many sites, shapes and spins in r²SCAN and HSE06, on an earlier build. HSE06 relaxed those starts. To find two states that a downhill path joins, one charge's structure is then given the other charge and relaxed. Each method relaxed both states at those spins, and followed each along the line through the minima, with closed shells kept unpolarised. Lower electronic states were searched for at both minima's structures, and not at the other points. The points take a looser SCF tolerance than the default, which moved a test's energy by under 0.2 meV. Where the carrier leaves its orbital on the defect, the difference of the two curves is extended as a straight line. Levels have Kumagai and Oba's correction (Phys. Rev. B 89, 195205), and count from that method's own band edges. The ions beyond the cell are added, as a second vibration that a point charge displaces, to the relaxation energies, Huang–Rhys factors, light, barriers and cross-sections. Cross-sections follow Alkauskas, Yan and Van de Walle (Phys. Rev. B 90, 075202), on each method's anharmonic curves. All take HSE06's electron–phonon coupling with the bands within 26 meV of the edge, uncorrected for the cell's charge, and a point charge's Sommerfeld factor at HSE06's harmonic mean mass. That analysis is by our own code. There is no spin–orbit coupling, dispersion term, vibrational entropy or narrowing of the gap by vibrations.", "lab_check": {"result": "This kind missed most of the marks that were set before it was compared with measurements. Only its levels passed. The figures are HSE06's, mostly for Si, Ge and GaN, and no gate oxide or silicon nitride was checked.", "levels": "Passed in HSE06 and DD-r²SCAN, and missed in the other two. 55 of 57 were found, and missed by 0.13 eV on average (10% of the gap), and by up to 0.67. DD-r²SCAN's missed by 0.13, HISS's by 0.18 and r²SCAN's by 0.28. Differences within a host missed by 0.14 eV, which is 90% of their mean size, though those over 0.2 eV had the right sign in 93% of pairs. The only three in oxides (Ga₂O₃ and ZnO) were all about 0.4 eV too shallow (34 to 71% of their depth). HSE06's gaps of GaN and AlN are 8% too narrow, and the other hybrids' 5 to 16% too wide. Oxides' gaps may be further off.", "relaxation_energies": "Missed. 20 were too large by 0.17 eV on average (53% of the measured mean), as an offset and not a factor, and the other hybrids' were larger still. In GaN about 0.07 eV of that comes from how the measured ones are defined. Changes within a host were good to 28%, and those over 0.1 eV had the right sign in 96% of pairs. Ten phonon energies were 37% too low, largely as they leave out the ions beyond the cell.", "light": "Missed. All 16 energies were too low, by 0.45 eV on average (17%; DD-r²SCAN's missed by 12% and HISS's by 11%) and by up to 1.3 in ZnO, though changes over 0.2 eV within a host all had the right sign. Ten widths in GaN were within 11% on average, but their order was unreliable.", "cross_sections": "Missed badly. 30 of 44 got a value. The 16 that release under three times their relaxation energy were off by a median factor of 10, and by up to 10⁵. The other 14 were off by a median factor of about 6,000, and by up to 10¹⁰ or more, nearly all too low, as were all 7 at attractive centres.", "barriers": "Missed. The cross-sections' own had a value for only 11, which missed by 0.02 eV on average, or as much as their size. Of the 16 classical barriers on the curves, 8 were under 0.1 eV, and the rest were 0.12 to 2.3 eV. So a high barrier or a small cross-section here doesn't show that the real capture is slow."}, "known_error": "A random sample, of 69 levels of 25 defects, was repeated in HSE06 in a cell about twice as large, at one k-point. In gaps over 2 eV the levels moved by 0.3% of the gap on average, the relaxation energies by 1.5% of their mean and the barriers by 5% of theirs. In narrower gaps those were 1.3%, 7% and 27%, the last mostly in a few cases. Cross-sections typically moved under twofold, but at worst by over 10⁵ (in Ge). By the later, fuller set of those repeats, about one in nine distances between the minima, and one in seven Huang–Rhys factors, moved by 10% or more. Searching 26 crossings in all coordinates changed their barriers by about 20% of their mean, and lowered 5 by over 0.1 eV. In a small cell, VASP's HSE06 repeated 172 sums of the two relaxation energies to 0.3% of their mean in the wider gaps, and to 0.5% in the narrower. In one more it ended in another electronic state, and was 55% higher. A barrier that rests on an extended curve is rough. Searching 61 defects again, with three times the random moves, found a lower state at 7 of their 183 stable charges (4%).", "definitions": "Q is the mass-weighted distance along the straight line from the higher charge's minimum (x = 0) to the lower's (x = 1). A charge's relaxation energy is its energy at the other's structure above its own minimum. Its phonon energy is from the cell's curvature along Q about that minimum, and its Huang–Rhys factor counts the phonons in its relaxation. A barrier on the curves is the least classical energy at which the two states meet, with the carrier at its band's edge. Tunnelling or a crossing off the line can make a real activation energy far lower, and a repulsive centre's field adds to it. Marcus's is (released − λ)²/4λ, for the mean relaxation energy λ, where the two are within twofold. A capture is inverted if it releases more than the final charge's relaxation energy. Light's energies are vertical ones, between the level and that band's edge. They're given where they lie in the gap and both charges keep the carrier on the defect, and don't show that it glows. A width is at half height, for a Gaussian. It takes one vibration along the line for all those in the cell, and so is narrower than they would give wherever soft and stiff ones both take part. A cross-section is for direct capture by many phonons alone, into one final structure, and is the coefficient over √(3kT/m), with the density-of-states mass. It leaves out capture through excited or hydrogen-like states, other vibrations, Auger capture and light, so a real one can be far larger. The carrier is taken to be in its band, though many oxides trap holes by themselves. A host's atom between the sites, with an empty site beside it, has sometimes just swung aside by about 1 Å, with its bonds whole. A small v is a vacancy.", "notes_with_values_in_HSE06_unless_they_name_another_method": ["Some of these results are doubtful; see the notes after them."], "band_gap_eV": {"HSE06": 3.14, "DD-r²SCAN": 3.5, "HISS": 3.68, "r²SCAN": 2.61}, "level_above_valence_band_eV": {"HSE06": 0.46, "DD-r²SCAN": 0.57, "HISS": 0.74, "r²SCAN": 0.07}, "distance_between_the_minima_u½Å": {"HSE06": 2.54, "DD-r²SCAN": 2.65, "HISS": 2.79, "r²SCAN": 3.3}, "longest_move_of_an_atom_Å": {"HSE06": 0.39, "DD-r²SCAN": 0.45, "HISS": 0.42, "r²SCAN": 0.7}, "part_of_each_relaxation_energy_from_ions_beyond_the_cell_eV": 0.09, "states": [{"charge": 0, "net_spin_μB": 1, "structure_in_HSE06": "One Be lies 0.34 Å from a 4-fold site of Si, with 4 C at 1.76 to 1.91 Å. One Sc lies 0.36 Å from a 4-fold site of Si, with 5 C at 2.12 to 2.91 Å. Those two atoms are 2.88 Å apart. Of the host's other atoms, these have drawn together: C–C from 3.08 to 1.50 Å. Of the host's other atoms, these have drawn apart: C–Si from 1.88 to 2.93 Å.", "relaxation_is_a_rough_one_from_an_extended_curve_in": "r²SCAN", "relaxation_energy_eV": {"HSE06": 0.41, "DD-r²SCAN": 0.4, "HISS": 0.66, "r²SCAN": 1.53}, "phonon_energy_meV": {"HSE06": 46, "DD-r²SCAN": 54, "HISS": 49, "r²SCAN": 79}, "Huang_Rhys_factor": {"HSE06": 7.7, "DD-r²SCAN": 6.5, "HISS": 12.0, "r²SCAN": 19.0}}, {"charge": -1, "net_spin_μB": 0, "structure_in_HSE06": "One Be lies 0.32 Å from a 4-fold site of Si, with 4 C at 1.76 to 1.93 Å. One Sc lies 0.36 Å from a 4-fold site of Si, with 5 C at 2.11 to 2.91 Å. Those two atoms are 2.82 Å apart.", "relaxation_energy_eV": {"HSE06": 0.84, "DD-r²SCAN": 0.88, "HISS": 0.95, "r²SCAN": 0.8}, "phonon_energy_meV": {"HSE06": 37, "DD-r²SCAN": 39, "HISS": 37, "r²SCAN": 53}, "Huang_Rhys_factor": {"HSE06": 21.0, "DD-r²SCAN": 21.0, "HISS": 24.0, "r²SCAN": 14.0}}], "electron_capture": {"reaction": "Be_Si–Sc_Si(0) + e⁻ → Be_Si–Sc_Si(-1)", "centre": "neutral", "energy_released_eV": {"HSE06": 2.68, "DD-r²SCAN": 2.93, "HISS": 2.94, "r²SCAN": 2.54}, "barrier_on_the_curves_eV": {"HSE06": "over 2.5", "DD-r²SCAN": "over 2.5", "HISS": "over 2.5", "r²SCAN": "over 2.5"}, "Marcus's_barrier_eV": {"HISS": 1.41, "r²SCAN": 0.4}, "emitted_light_eV": {"HSE06": 1.85, "DD-r²SCAN": 2.06, "HISS": 1.98, "r²SCAN": 1.74}, "its_width_at_0_K_eV": {"HSE06": 0.42, "DD-r²SCAN": 0.42, "HISS": 0.43, "r²SCAN": 0.38}, "absorbed_light_that_frees_the_carrier_eV": {"HSE06": 3.09, "DD-r²SCAN": 3.33, "HISS": 3.6}, "doubts_on_the_cross_section": "In HSE06 the capture releases over three times its relaxation energy, where one vibration gives far too little, and other routes usually take over.", "direct_multiphonon_cross_section_at_300_K_cm²": {"HSE06": "under 1e-24", "DD-r²SCAN": "under 1e-24", "HISS": "under 1e-24"}, "in_HSE06": {"coupling_eV_per_u½Å": 0.027, "coupling_taken_at": "Be_Si–Sc_Si(0)", "Sommerfeld_factor_at_300_K": 1.0}}, "hole_capture": {"reaction": "Be_Si–Sc_Si(-1) + h⁺ → Be_Si–Sc_Si(0)", "centre": "attractive", "energy_released_eV": {"HSE06": 0.46, "DD-r²SCAN": 0.57, "HISS": 0.74, "r²SCAN": 0.07}, "barrier_rests_on_an_extended_curve_in": "HSE06, DD-r²SCAN, HISS and r²SCAN", "barrier_on_the_curves_eV": {"HSE06": 0.06, "DD-r²SCAN": 0.09, "HISS": 0.05, "r²SCAN": "0.1 to 0.3, by where the extension begins"}, "Marcus's_barrier_eV": {"HISS": 0.0, "r²SCAN": 0.26}, "emitted_light_eV": {"HSE06": 0.05, "DD-r²SCAN": 0.17, "HISS": 0.08}, "absorbed_light_that_frees_the_carrier_eV": {"HSE06": 1.29, "DD-r²SCAN": 1.45, "HISS": 1.7, "r²SCAN": 0.87}, "doubts_on_the_cross_section": "An attractive centre often captures much faster through its hydrogen-like states.", "direct_multiphonon_cross_section_at_300_K_cm²": {"HSE06": 5e-15, "DD-r²SCAN": 1.3e-15, "HISS": 6.9e-15}, "its_range_among_the_hybrids_in_decades": 0.7, "in_HSE06": {"coupling_eV_per_u½Å": 0.013, "coupling_taken_at": "Be_Si–Sc_Si(0)", "Sommerfeld_factor_at_300_K": 13.0, "coefficient_at_300_K_cm³_per_s": 4.6e-08, "cross_section_cm²": {"150 K": 4.9e-15, "450 K": 4.7e-15}, "its_activation_energy_near_300_K_eV": 0.0}}, "agreement_between_methods": {"the_level_lies": {"in the gap's lower half": "HSE06, DD-r²SCAN, HISS and r²SCAN"}, "the_lower_barrier_on_the_curves_is": {"the hole's": "HSE06, DD-r²SCAN and HISS"}, "the_electron's_capture_is": {"inverted": "HSE06, DD-r²SCAN, HISS and r²SCAN"}, "the_hole's_capture_is": {"inverted": "HSE06, DD-r²SCAN and HISS", "not inverted": "r²SCAN"}, "range_of_λ_among_the_hybrids_as_percent_of_its_mean": 27}, "atoms_in_HSE06": {"orbital_that_takes_the_carrier": "By Löwdin's projections at x = 0.5 and one k-point, which can make like atoms differ, it has 30% on C3 (mostly p), 16% on C4 (mostly p) and 5% on Si1 (mostly p), and 7% on the half of the atoms that is furthest from the defect.", "bonds_and_near_distances_that_change_most_Å_from_0_to_-1": ["C4–Si1 2.926 → 2.204", "C3–C4 1.503 → 1.852", "C3–Be1 1.894 → 1.760", "Si1–C10 1.828 → 1.919", "C8–Si1 1.822 → 1.878", "C3–Sc1 2.400 → 2.345"], "columns": "atom | place at x = 0, in Å from the defect's middle | move to x = 1, in Å | moments at x = 0 and 1, in μB | Bader charges likewise", "nearest_atoms": ["Be1 | 0.55 1.32 0.17 | -0.01 -0.04 0.00 | 0.08 0.00 | 1.64 1.64", "Sc1 | -0.55 -1.32 -0.17 | -0.02 0.03 0.01 | 0.04 0.00 | 1.81 1.82", "C1 | -0.84 2.04 -0.65 | -0.02 0.01 0.01 | 0.01 0.00 | -2.90 -2.89", "C2 | 0.74 1.14 1.92 | -0.01 0.00 0.03 | 0.02 0.00 | -2.91 -2.90", "C3 | 1.39 -0.06 -0.81 | -0.08 0.04 0.07 | 0.20 0.00 | -1.80 -2.07", "C4 | 2.17 1.23 -0.84 | 0.05 0.37 0.10 | 0.22 0.00 | -1.72 -2.12", "C5 | -2.46 -0.56 -0.68 | -0.02 0.01 0.00 | 0.00 0.00 | -2.73 -2.74", "C6 | -0.78 -3.41 -0.67 | 0.00 0.01 0.01 | 0.01 0.00 | -2.74 -2.76", "C7 | -0.77 -1.52 1.98 | -0.01 0.00 0.01 | 0.00 0.00 | -2.74 -2.75", "Si1 | 2.26 4.00 0.10 | -0.06 -0.32 -0.09 | 0.05 0.00 | 2.65 2.68", "C8 | 2.29 3.77 1.91 | -0.01 -0.02 -0.02 | 0.01 0.00 | -2.85 -2.85", "C9 | -3.90 2.04 -0.63 | -0.01 0.01 0.00 | 0.00 0.00 | -2.86 -2.87", "C10 | 3.81 4.64 -0.63 | -0.04 -0.06 0.00 | 0.01 0.00 | -2.83 -2.80"]}, "curves_in_HSE06": {"columns": "x | Q in u½Å | the cell's energy in eV above its own minimum, of Be_Si–Sc_Si(0) | of Be_Si–Sc_Si(-1). Brackets mark a point that the curve leaves out, as one charge's electrons are changing their state there or before it, and a dash one that wasn't obtained.", "points": ["-0.93 | -2.36 | 2.652 | 4.696", "-0.73 | -1.85 | 1.443 | 3.292", "-0.52 | -1.32 | 0.633 | 2.211", "-0.34 | -0.87 | 0.248 | 1.566", "0.00 | 0.00 | 0.000 | 0.747", "0.25 | 0.64 | 0.083 | 0.403", "0.50 | 1.27 | 0.258 | 0.185", "0.75 | 1.91 | (0.367) | 0.052", "1.00 | 2.54 | (0.320) | 0.000", "1.43 | 3.62 | (0.614) | 0.296", "1.57 | 4.00 | – | 0.650", "1.76 | 4.47 | – | 1.484", "1.91 | 4.85 | – | 2.697"]}, "host_crystal": {"primitive_cell_Å": ["3.0779 0.0000 0.0000", "-1.5390 2.6655 0.0000", "0.0000 0.0000 10.0772"], "supercell_matrix": [[0, 4, 0], [2, -1, -1], [-5, -2, 0]], "nearest_image_Å": 12.3, "means_over_directions_in_r²SCAN": {"optical_permittivity": 6.64, "static_permittivity": 10.0, "mean_longitudinal_optical_phonon_meV": 121}, "masses_of_one_band_and_valley_in_HSE06": {"electron": {"density_of_states": 0.35, "harmonic_mean": 0.34}, "hole": {"density_of_states": 1.6, "harmonic_mean": 0.68}}}, "notes_on_the_results": {"notes_with_values_in_HSE06_unless_they_name_another_method": ["This Be_Si–Sc_Si(-1) lies 0.03 eV above the lowest that was found at that charge. The level between the two charges' lowest states is at 0.43 eV from the valence band's edge.", "In HSE06, DD-r²SCAN, HISS and r²SCAN the carrier changes its orbital on the defect between the minima. The curves keep to one orbital, so barriers beyond that change are less sure.", "In r²SCAN an atom ended over 0.25 Å from its start, so the values are for another structure than HSE06's.", "In r²SCAN the bound on the electron's barrier holds only on this straight line. Two parabolas with the mean relaxation energy would cross at under half that height, so a bent path may be far lower.", "In r²SCAN an atom moves by over 0.6 Å, so one straight vibration describes the change only roughly."]}, "run_times": ["HSE06 relaxation and search for lower electronic states in our DFT code, 3 runs (160 atoms): 24 to 30 s each on one H100.", "HSE06 in our DFT code: both charges' relaxations, the points of both curves, and the searches for lower electronic states (160 atoms): 164 s on one H100.", "HSE06 relaxation of the perfect supercell, and band edges in the primitive cell, in our DFT code (160 atoms): 12 s on one H200.", "HSE06 electron–phonon couplings with the band edges in our DFT code (160 atoms): 128 s on one H100.", "DD-r²SCAN in our DFT code: both charges' relaxations, the points of both curves, and the searches for lower electronic states (160 atoms): 231 s on one H100.", "DD-r²SCAN relaxation of the perfect supercell, and band edges in the primitive cell, in our DFT code (160 atoms): 15 s on one H100.", "HISS in our DFT code: both charges' relaxations, the points of both curves, and the searches for lower electronic states (160 atoms): 330 s on one H100.", "HISS relaxation of the perfect supercell, and band edges in the primitive cell, in our DFT code (160 atoms): 33 s on one H200.", "r²SCAN in our DFT code: both charges' relaxations, the points of both curves, and the searches for lower electronic states (160 atoms): 973 s on 32 vCPUs (Intel Xeon 6975P-C).", "r²SCAN relaxation of the perfect supercell, and band edges in the primitive cell, in our DFT code (160 atoms): 17 s on 32 vCPUs (AMD EPYC)."]}